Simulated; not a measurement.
{"formula": "C12H12CoN8", "space_group": "P2_1/c", "property": "band gap", "method": {"name": "HSE06, without phonons or spin–orbit coupling", "program": "dft", "known_error": "In our tests on 44 magnetic insulators of 3d metals, HSE06 missed the measured gap, mostly an edge of absorption, by 0.7 eV on average, and was usually too wide."}, "notes": ["Whether the gap is direct is judged in the zone of the magnetic cell, which is twice as large as the crystal's primitive cell and folds its bands.", "HSE06 can open a false gap in a magnetic chalcogenide, pnictide or intermetallic compound of V, Cr, Fe, Co or Ni that is really a metal, or make a real gap far too wide: in one of our tests three times the measured one.", "Excitations within a partly filled d shell can absorb light far below this gap.", "The remaining notes are on the crystal's structure and ground state.", "r²SCAN makes azides too stable beside N₂. So an azide can seem stable though the real one would release energy by giving off N₂.", "r²SCAN+rVV10 can choose the wrong magnetic order, or give one to a crystal that really has none."], "caution": "The crystal's structure or ground state is in some doubt; see the notes after the results.", "values": {"band_gap_eV": 3.48, "gap_type": "indirect", "least_direct_gap_eV": 3.52}, "structure": {"cell": {"a": 11.392, "b": 5.379, "c": 10.294, "beta": 108.43}, "sites": [["Co", "2a", 0, 0, 0], ["C", "4e", 0.2596, 0.171, 0.1946], ["C", "4e", 0.291, 0.1755, 0.8093], ["C", "4e", 0.325, 0.5505, 0.7007], ["C", "4e", 0.385, 0.2583, 0.4272], ["C", "4e", 0.4191, 0.6146, 0.8188], ["C", "4e", 0.4509, 0.0357, 0.4365], ["N", "4e", 0.0507, 0.7234, 0.675], ["N", "4e", 0.073, 0.7327, 0.7938], ["N", "4e", 0.0994, 0.7452, 0.4136], ["N", "4e", 0.1622, 0.2366, 0.0747], ["H", "4e", 0.1318, 0.0864, 0.5802], ["H", "4e", 0.1912, 0.2307, -0.0093], ["H", "4e", 0.2441, -0.0008, 0.8052], ["H", "4e", 0.301, 0.6738, 0.6127], ["H", "4e", 0.4074, 0.114, 0.0128], ["H", "4e", 0.4678, 0.7869, 0.8175]], "relaxed_in": "r²SCAN+rVV10", "starting_structure": "a measured one from the Crystallography Open Database"}, "ground_state": {"method": "r²SCAN+rVV10", "program": "dft", "energy_above_hull_meV_per_atom": 241, "band_gap_eV": 1.26, "magnetic_order": "antiferromagnetic"}, "notes_on_the_results": {"notes": ["The remaining notes are on the crystal's structure and ground state.", "Its volume ends 6% smaller than in the measured structure from which it began.", "Against the structure on which the magnetic orders were first compared, the lowest one's relaxation strains the crystal by up to 1.3% and shifts atoms by up to 0.09 Å."]}, "run_times": {"this_property": ["HSE06 single point with band energies (132 atoms, 6 k-points, bands at 3 k-points, spin-polarised): 2.1 min on 32 vCPUs (AMD EPYC)."]}}